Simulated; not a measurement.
{"series": "Scattering at the faces of TiSi2 (C54), with a thin quenched layer of SiO2", "what_changes": "the face", "about": "These values are gathered from the members' own records, and the series may have further members that aren't given here. A pair of members is compared in the methods that have both. The methods disagree on it if two put it in opposite orders, each by more than any stated margin, and it's otherwise too close to tell if one is within that margin. Signs are counted likewise. A percentage is null where the mean size is within the margin. Agreement between methods doesn't show that they're right.", "quantities": [{"quantity": "drift_lost", "methods_and_checks": ["Plane-wave PAW DFT in the DFT code gave the probabilities with which the face reflects each Bloch state at the Fermi level of a half-infinite crystal into each other one. Boltzmann's equation then gave what that costs a current along the face, with the crystal's own band velocities and one mean free path for all states. Nothing is fitted. Structures were relaxed in r²SCAN (with rVV10 under a sheet), in cells about 1 nm wide, but for steps and ordered layers. A learned potential first relaxed any defects and roughness, and annealed or melted any cover that was laid at random, which may have ordered. All methods share those structures. Faces and their endings were chosen by their geometry, and not by their energies. drift_lost is 0 for a face that keeps every electron's velocity along it, and 1 for a diffuse one, and it passes 1 where electrons are turned back. One minus it is the specularity that gives a thick film the same resistivity under Fuchs' boundary condition on this crystal's own Fermi surface. That isn't the one that the free-electron formula would fit, nor the share that keeps its wavevector. The added resistivity times the thickness is for one such face on a film that is much thicker than the mean free path, and doesn't depend on that path. Both are means over the current's directions in the face, unless one is named. A point defect's cross-section is the rise in drift_lost over the flat bare face's, times the area for each defect. The atoms are frozen. Left out are roughness on scales beyond the cell, any conduction by surface states or by a covering layer itself, collisions while an electron lingers at the face, and a thin film's own quantised bands. This method missed its lab check. The main method differed from 14 measured rises in resistivity of thin single-crystal films, of 6 elemental metals, by a factor of 1.8 on average (all too low), with a guessed roughness or cover and the other face diffuse. In the one magnet it was over fourfold too low. It differed from 12 measured effects of covering or roughening a face by a factor of 2.0 on average, and on differences between one metal's covers did hardly better than predicting none. Nearly all of those measurements are from one laboratory. No compound has a firm check. Earlier calculations of scattering at faces missed too. For adsorbates in eight small cells, a cutoff of 570 eV, a thicker slab and a denser self-consistent mesh each moved drift_lost by at most 1.5%, four times the summed k-points by at most 3% (but one bare face's by 7%), and a deeper and finer relaxation by at most 6%. Cells 1.5 times as wide moved it by at most 3% for four rough faces and by +13% for an oxidised one, and raised four lone adsorbates' cross-sections by 0 to 23%. A smearing of 0.2 eV can itself change a face's reflections. Quantum wave packets, in tight-binding models fitted to DFT, were run on wide unrelaxed films 4 to 10 nm thick, with a lifetime of 15 fs. Their rise over the bulk's resistivity was the following multiple of this model's for the same finite film: 1.07 to 1.4 for rough Cu(111) and Cu(100), 1.4 to 1.6 for rough Rh(111), 1.6 to 2.4 for rough Mo(100), 0.8 to 0.9 for flat Cu(111), 1.2 to 1.3 for flat Rh(111), and 1.6 to 1.9 for flat Mo(100). On flat Cu(100) they gave a rise of 2 to 4%, where this model gives under 0.5%."], "members": [{"member": "TiSi2(001)", "note": "In this cell the flat bare face is reconstructed, with its outermost atoms 0.16 Å rms off the crystal's period. It may differ in another cell or when warm. Its two samples' drift_lost differs by 0.13.", "r²SCAN": 0.73, "PBEsol": 0.731, "LAK": 0.733}, {"member": "TiSi2(010), ending in Si that lies 0.72 Å above the next layer, of Ti", "note": "In this cell the flat bare face is reconstructed, with 4 of its atoms over 0.8 Å from any of the crystal's sites. It may differ in another cell or when warm.", "r²SCAN": 0.787, "PBEsol": 0.785, "LAK": 0.798}], "agreement": {"margin": 0.02, "all methods": {"on_each_member's_sign": {"agree": 2, "disagree": 0}, "on_each_pair's_order": {"agree": 1, "disagree": 0}}, "PBEsol against r²SCAN": {"on_each_member's_sign": {"agree": 2, "disagree": 0}, "on_each_pair's_order": {"agree": 1, "disagree": 0}, "mean_difference": -0.0005, "mean_absolute_difference_as_percent_of_the_mean_size": 0.2, "mean_absolute_difference_in_changes_between_members_as_percent_of_their_mean_size": 5.3}, "LAK against r²SCAN": {"on_each_member's_sign": {"agree": 2, "disagree": 0}, "on_each_pair's_order": {"agree": 1, "disagree": 0}, "mean_difference": 0.007, "mean_absolute_difference_as_percent_of_the_mean_size": 0.9, "mean_absolute_difference_in_changes_between_members_as_percent_of_their_mean_size": 14.0}}}, {"quantity": "one face's added resistivity times the film's thickness, in µΩ cm nm", "methods_and_checks": ["Plane-wave PAW DFT in the DFT code gave the probabilities with which the face reflects each Bloch state at the Fermi level of a half-infinite crystal into each other one. Boltzmann's equation then gave what that costs a current along the face, with the crystal's own band velocities and one mean free path for all states. Nothing is fitted. Structures were relaxed in r²SCAN (with rVV10 under a sheet), in cells about 1 nm wide, but for steps and ordered layers. A learned potential first relaxed any defects and roughness, and annealed or melted any cover that was laid at random, which may have ordered. All methods share those structures. Faces and their endings were chosen by their geometry, and not by their energies. drift_lost is 0 for a face that keeps every electron's velocity along it, and 1 for a diffuse one, and it passes 1 where electrons are turned back. One minus it is the specularity that gives a thick film the same resistivity under Fuchs' boundary condition on this crystal's own Fermi surface. That isn't the one that the free-electron formula would fit, nor the share that keeps its wavevector. The added resistivity times the thickness is for one such face on a film that is much thicker than the mean free path, and doesn't depend on that path. Both are means over the current's directions in the face, unless one is named. A point defect's cross-section is the rise in drift_lost over the flat bare face's, times the area for each defect. The atoms are frozen. Left out are roughness on scales beyond the cell, any conduction by surface states or by a covering layer itself, collisions while an electron lingers at the face, and a thin film's own quantised bands. This method missed its lab check. The main method differed from 14 measured rises in resistivity of thin single-crystal films, of 6 elemental metals, by a factor of 1.8 on average (all too low), with a guessed roughness or cover and the other face diffuse. In the one magnet it was over fourfold too low. It differed from 12 measured effects of covering or roughening a face by a factor of 2.0 on average, and on differences between one metal's covers did hardly better than predicting none. Nearly all of those measurements are from one laboratory. No compound has a firm check. Earlier calculations of scattering at faces missed too. For adsorbates in eight small cells, a cutoff of 570 eV, a thicker slab and a denser self-consistent mesh each moved drift_lost by at most 1.5%, four times the summed k-points by at most 3% (but one bare face's by 7%), and a deeper and finer relaxation by at most 6%. Cells 1.5 times as wide moved it by at most 3% for four rough faces and by +13% for an oxidised one, and raised four lone adsorbates' cross-sections by 0 to 23%. A smearing of 0.2 eV can itself change a face's reflections. Quantum wave packets, in tight-binding models fitted to DFT, were run on wide unrelaxed films 4 to 10 nm thick, with a lifetime of 15 fs. Their rise over the bulk's resistivity was the following multiple of this model's for the same finite film: 1.07 to 1.4 for rough Cu(111) and Cu(100), 1.4 to 1.6 for rough Rh(111), 1.6 to 2.4 for rough Mo(100), 0.8 to 0.9 for flat Cu(111), 1.2 to 1.3 for flat Rh(111), and 1.6 to 1.9 for flat Mo(100). On flat Cu(100) they gave a rise of 2 to 4%, where this model gives under 0.5%."], "members": [{"member": "TiSi2(001)", "note": "In this cell the flat bare face is reconstructed, with its outermost atoms 0.16 Å rms off the crystal's period. It may differ in another cell or when warm. Its two samples' drift_lost differs by 0.13.", "r²SCAN": 11.99, "PBEsol": 12.06, "LAK": 11.99}, {"member": "TiSi2(010), ending in Si that lies 0.72 Å above the next layer, of Ti", "note": "In this cell the flat bare face is reconstructed, with 4 of its atoms over 0.8 Å from any of the crystal's sites. It may differ in another cell or when warm.", "r²SCAN": 15.22, "PBEsol": 15.21, "LAK": 15.46}], "agreement": {"margin": 0.3, "all methods": {"on_each_member's_sign": {"agree": 2, "disagree": 0}, "on_each_pair's_order": {"agree": 1, "disagree": 0}}, "PBEsol against r²SCAN": {"on_each_member's_sign": {"agree": 2, "disagree": 0}, "on_each_pair's_order": {"agree": 1, "disagree": 0}, "mean_difference": 0.03, "mean_absolute_difference_as_percent_of_the_mean_size": 0.3, "mean_absolute_difference_in_changes_between_members_as_percent_of_their_mean_size": 2.5}, "LAK against r²SCAN": {"on_each_member's_sign": {"agree": 2, "disagree": 0}, "on_each_pair's_order": {"agree": 1, "disagree": 0}, "mean_difference": 0.12, "mean_absolute_difference_as_percent_of_the_mean_size": 0.9, "mean_absolute_difference_in_changes_between_members_as_percent_of_their_mean_size": 7.4}}}]}